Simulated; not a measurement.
{"formula": "Tb2AuAl6Si4", "space_group": "R-3m", "property": "plasma frequency and Fermi velocity", "method": {"name": "r²SCAN", "program": "Our DFT code and BoltzTraP2 26.3.1", "known_error": "In our tests on 28 metals, its plasma frequencies missed the measured ones by 13% in the median and were mostly too high, most of all in the magnets Fe and FeSn, at 1.7 and 2.6 times the measured."}, "notes": ["BoltzTraP2 interpolated the bands from 240 irreducible k-points. The sums over the Fermi surface are at 300 K, without spin–orbit coupling. The plasma frequency is Drude's, unscreened. All electrons are taken to have one mean free path λ, which isn't calculated. Correlations that make electrons heavier are left out.", "The remaining notes are on the crystal's structure and ground state.", "Tb is calculated as trivalent, with its 4f electrons held in the core, so their moment and levels are left out. Its PAW file is pslibrary's, regenerated with an added f projector that was set by agreement with VASP.", "The ground state's values with spin–orbit coupling are our DFT code's without it, plus the changes that VASP finds in r²SCAN, since our DFT code can't add it with our PAW files that hold 4f electrons in the core."], "values": {"plasma_frequency_eV": 4.09, "rms_fermi_velocity_1e5_m_per_s": 7.63, "resistivity_times_mean_free_path_1e-16_ohm_m2": 23.4, "lowest_plasma_frequency_eV": 1.32, "highest_plasma_frequency_eV": 4.92, "resistivity_times_mean_free_path_along_best_axis_1e-16_ohm_m2": 16.2, "resistivity_times_mean_free_path_along_worst_axis_1e-16_ohm_m2": 197}, "structure": {"cell": {"a": 4.183, "c": 50.563}, "sites": [["Tb", "6c", 0, 0, 0.4343], ["Au", "3a", 0, 0, 0], ["Al", "6c", 0, 0, 0.0514], ["Al", "6c", 0, 0, 0.1852], ["Al", "6c", 0, 0, 0.3171], ["Si", "6c", 0, 0, 0.1354], ["Si", "6c", 0, 0, 0.2664]], "relaxed_in": "r²SCAN", "starting_structure": "a measured one from the Crystallography Open Database"}, "ground_state": {"method": "r²SCAN", "program": "our DFT code", "energy_above_hull_meV_per_atom": 0, "magnetic_order_without_4f_moments": "none"}, "notes_on_the_results": {"notes": ["The plasma frequency is 4.92 eV in the ab plane and 1.32 along c, with a root mean square of 4.09. On their own k-mesh, these sums have 0.22 states per eV and atom at the Fermi level.", "The resistivity times λ is 16.2 × 10⁻¹⁶ Ω m² in the ab plane and 197 along c, with a harmonic mean of 23.4."]}, "run_times": {"this_property": ["Our DFT code, r²SCAN single point with band energies, 5 runs (13 atoms, 200 k-points): from 6 s (bands at 40 k-points) to 16 s (bands at 320 k-points) on 16 vCPUs (AMD EPYC), summing to 58 s.", "BoltzTraP2, band interpolation and Boltzmann transport, 3 runs (13 atoms, 6 bands): from 5 s (240 irreducible k-points) to 7 s (111 irreducible k-points) on 4 vCPUs (AMD EPYC), summing to 18 s.", "Together these used 17 vCPU-minutes."]}}